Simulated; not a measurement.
{"material": "amorphous Sb₅₉S₂₉Te₁₂", "nominal_atomic_percent": {"S": 29.0, "Sb": 59.0, "Te": 12.0}, "how_its_cells_were_made": "A learned potential (a NEP) cooled 6 melts of about 100 atoms (starting temperature 1200 K) at 0.7 to 2.1 K/ps, under 0.3 GPa, and another, PET-MAD, annealed them. VASP, in r²SCAN+rVV10 without spin, then relaxed each glass's atoms and volume at 0 K. The melts were cooled under a load, which was chosen to bring six trial glasses near their measured densities. So fast a quench leaves more disorder than a real glass has, and the composition may really crystallise or unmix.", "cell": "Number 3 of 6. One cell's values scatter about the glass's.", "atoms_in_the_cell": {"S": 29, "Sb": 58, "Te": 12}, "structure": {"method": "A learned potential's quench, last relaxed in r²SCAN+rVV10 by our DFT code.", "cubic_cell_side_angstrom": 14.443, "positions_angstrom": {"S": [[12.85, 5.31, 12.86], [1.38, 6.54, 0.69], [9.04, 6.55, 13.66], [12.6, 9.3, 10.44], [1.45, 12.94, 2.84], [10.77, 0.76, 10.46], [1.32, 3.16, 12.71], [5.36, 10.43, 9.86], [2.59, 3.38, 9.73], [9.36, 6.32, 2.79], [5.17, 5.36, 11.42], [9.78, 2.82, 13.32], [7.5, 14.22, 3.65], [9.79, 5.35, 6.27], [12.77, 1.12, 13.42], [13.57, 12.69, 10.72], [8.91, 9.34, 11.42], [2.73, 2.3, 6.11], [1.43, 1.07, 0.83], [12.62, 1.61, 2.44], [11.16, 13.55, 7.45], [2.38, 3.92, 2.82], [12.3, 7.12, 1.3], [9.82, 4.26, 10.07], [13.92, 3.78, 5.14], [12.78, 5.68, 8.74], [7.68, 0.33, 7.34], [0.83, 12.66, 13.64], [10.57, 1.32, 5.22]], "Sb": [[9.22, 11.59, 10.43], [9.19, 13.68, 5.62], [13.61, 11.24, 5.79], [4.43, 2.07, 12.15], [5.39, 9.14, 5.51], [3.51, 8.57, 7.68], [2.16, 10.0, 11.09], [8.56, 2.67, 7.26], [11.1, 5.22, 4.23], [1.87, 6.39, 6.65], [14.22, 2.78, 0.2], [3.36, 5.95, 13.36], [5.23, 11.95, 2.59], [7.39, 10.32, 8.45], [6.12, 3.59, 8.48], [13.93, 1.41, 4.5], [10.08, 9.85, 0.25], [11.52, 9.65, 2.82], [5.06, 8.3, 13.25], [5.66, 1.35, 4.09], [10.98, 8.05, 11.93], [7.17, 3.64, 0.88], [11.42, 2.89, 11.48], [10.26, 2.52, 3.1], [14.11, 10.04, 1.55], [14.01, 10.8, 12.27], [7.82, 0.04, 13.59], [5.51, 12.89, 9.65], [1.71, 7.01, 11.16], [4.25, 9.25, 2.82], [1.13, 3.24, 7.72], [5.64, 5.37, 4.82], [5.52, 1.31, 0.33], [7.99, 11.28, 1.83], [12.77, 8.45, 5.78], [13.93, 7.37, 13.87], [5.21, 5.52, 1.88], [0.23, 0.09, 12.0], [11.68, 11.14, 8.89], [7.58, 3.33, 4.62], [2.1, 1.5, 3.19], [4.88, 1.15, 6.93], [6.48, 8.05, 1.38], [10.52, 6.53, 9.36], [14.43, 4.49, 11.1], [10.52, 5.43, 0.81], [11.71, 1.32, 8.27], [3.76, 5.63, 9.48], [4.17, 12.54, 14.38], [7.81, 7.06, 5.86], [1.26, 10.7, 3.88], [3.86, 12.9, 7.26], [0.17, 4.92, 2.93], [7.97, 4.37, 12.55], [13.85, 12.92, 1.35], [6.28, 11.8, 6.11], [9.39, 13.84, 1.51], [14.26, 7.68, 8.25]], "Te": [[0.07, 0.74, 8.7], [10.98, 12.36, 13.87], [10.39, 9.27, 7.17], [8.51, 10.03, 4.21], [3.32, 14.06, 11.13], [6.57, 11.98, 13.03], [11.79, 12.34, 3.81], [2.95, 9.95, 14.15], [1.49, 10.52, 8.24], [1.15, 7.31, 4.11], [6.87, 1.92, 10.73], [7.14, 6.48, 8.55]]}}, "density": {"method": "The volume that VASP's r²SCAN+rVV10 gave after the learned potential's quench.", "known_error": "It was about 4% under the measured density in 32 chalcogenide glasses and films.", "g_per_cm3": 5.25}, "thermal_conductivity": {"method": "Calculated by the harmonic theory of Allen and Feldman, in r²SCAN+rVV10 without spin, by our plane-wave PAW DFT code. That relaxed the cell's atoms again at its volume, to 0.003 eV/Å, and found its force constants by perturbation theory, at 300 eV and Γ. They were interpolated to 4×4×4 wavevectors. The long-ranged forces of the Born charges are left out in this cell, where the filled and empty levels at that k-point, which may be a defect's, lie within 0.5 eV, and the levels there are smeared by 0.05 eV. A mode's diffusivity sums its couplings to the others by the heat flux, and we gave that sum's delta function a Gaussian's standard deviation of 0.38 meV, which is four spacings of the lower half of the modes. The modes have Bose–Einstein statistics, and the structure is frozen at every temperature. Anharmonicity, the long free paths of sound waves, any electrons' heat and a film's interfaces are left out.", "known_error": "It usually reads low, and it failed its check on changes. For about 35 chalcogenide glasses and films at room temperature, it gave a median of about 0.75 of the measured value, and 0.6 to 1.15 for eight in ten. Most bulk selenides read about 0.7, as did Ge₂Sb₂Te₅, the best-measured film, while one laboratory's films and two Te-rich glasses mostly read high. It followed the changes among bulk Ge–Ga–Se glasses, but among like tellurides it did worse than assuming none. Other temperatures are unchecked, and many such glasses soften or crystallise below 600 K.", "at_300_k_w_per_m_k": 0.163, "along_x_y_and_z_at_300_k_w_per_m_k": [0.155, 0.153, 0.182], "by_temperature_w_per_m_k": {"100 K": 0.147, "150 K": 0.156, "200 K": 0.16, "250 K": 0.162, "300 K": 0.163, "400 K": 0.165, "500 K": 0.165, "600 K": 0.165}}, "notes_on_the_results": {"remarks": ["1 of the 6 melts showed Bragg peaks at first, and ended amorphous only when cooled again, faster."]}, "run_times": ["r²SCAN+rVV10 relaxation, perturbation theory and Allen–Feldman sums in our DFT code (99 atoms): 813 s on 16 vCPUs (AMD EPYC)."]}